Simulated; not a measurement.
{"formula": "TaN", "space_group": "Fm-3m", "property": "relaxed structure and ground state", "method": {"name": "PBE", "program": "dft", "in_general": "The crystal is relaxed with density functional theory in a plane-wave PAW code, using PBE, a GGA functional, with spin. DFT starts from a learned potential's guess (PET-MAD or PET-OMat) where that lies near the starting structure, and from the starting structure too where the guess goes far. A few collinear magnetic orders are tried wherever a moment survives, and the relaxation keeps the starting symmetry unless such an order lowers it. All this is at 0 K, for perfectly ordered crystals, without zero-point energy, spin–orbit coupling, a Hubbard U or long-range dispersion forces."}, "values": {"volume_Å3_per_atom": 10.77, "density_g_per_cm3": 15.03, "formation_energy_eV_per_atom": -0.826, "band_gap_eV": 0.0, "magnetic_order": "none"}, "structure": {"cell": {"a": 4.417}, "sites": [["Ta", "4a", 0, 0, 0], ["N", "4b", 0.5, 0.5, 0.5]], "relaxed_in": "PBE", "starting_structure": "a calculated one from the Materials Project", "before_relaxation": {"space_group": "Fm-3m", "cell": {"a": 4.423}, "sites": [["Ta", "4a", 0, 0, 0], ["N", "4b", 0.5, 0.5, 0.5]]}}, "notes_on_the_results": {"notes": ["Relaxed TaN: space group Fm-3m, 2 atoms in the primitive cell, 10.77 Å³ per atom, 15.03 g/cm³", "Neighbours: Ta has 6 N at 2.21 Å and 12 Ta at 3.12 Å [TaN₆ octahedron]. N has 6 Ta at 2.21 Å.", "Formation energy: −0.826 eV per atom, from bcc Ta (space group Im-3m) and N₂ molecules.", "Magnetism: no moments. No lower state came from starting with parallel spins.", "Band gap (PBE): none, so it is a metal. The density of states at the Fermi level, averaged over about 0.1 eV, is 0.38 per eV per atom."]}, "run_times": {"this_calculation": ["PBE single point, 4 runs (2 atoms): from 1 s (432 k-points, spin-polarised) to 3 s (14×14×14 k-mesh, spin-polarised, light settings) on 4 vCPUs (Intel Xeon), summing to 7 s.", "PBE relaxation, 2 runs (2 atoms): 5 s (16×16×16 k-mesh, 5 steps) and 8 s (21×21×21 k-mesh, 4 steps) on 4 vCPUs (Intel Xeon).", "PBE single point with band energies (2 atoms, 2,000 k-points, bands at 298 k-points): 2 s on 4 vCPUs (Intel Xeon).", "Together these used 88 vCPU-seconds."]}}